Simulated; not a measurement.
{"material": "amorphous SiO₂/largely crystalline HfO₂ with an oxide layer of 75% Sr and 25% Y", "family": "dipole layers between amorphous silica and largely crystalline hafnia", "design": {"dopant": "Y", "codopant": "Sr", "share": 75}, "added_cations_1e14_per_cm2": {"Sr": 5.44, "Y": 1.81}, "method": "Learned potentials made this structure. NEP89 quenched the two films, and PET-MAD relaxed them, and then, with every mass set to 25 u, melted the middle of the stack at 5000 K, held it at 3200 K for 4.5 ps, cooled it to 1400 K in 9 ps and then to 100 K, and relaxed it. r²SCAN at 500 eV (PAW, Γ point, dipole correction) then relaxed it for up to 12 steps, towards 0.12 eV/Å. Atoms tagged 0 stayed where the potentials put them, and those tagged 2 moved as one body. The undoped stacks' and crystalline oxides' values were calculated beforehand in the DFT code, with the same PAW files. A threshold shift is the vacuum step of a blank, which is the same stack with a layer of HfO₂, less this stack's.", "check_against_measurements": "This method missed its check: for six elements, differences between mean shifts were 0.32 V off, where 0.25 was allowed and predicting no change gives 0.44. That supports a large change's direction, and not its size. The other quantities are unchecked. Measured with Sr alone, in other stacks: the most negative of five caps of unknown dose (Kirsch et al., Applied Physics Letters, 2008), whose shifts were 0.25 to 0.6 V in size (Sivasubramani et al., VLSI Symposium 2007). Measured with Y alone, in other stacks: −0.14 V for 0.1 nm of its oxide, and −0.22 V for 0.7 nm (Zheng et al., IEEE Transactions on Electron Devices, 2022).", "limits": "There is no silicon channel, gate metal or fixed charge, and the layer was put at the interface by hand. The potentials have no explicit long-range electrostatics. PET-MAD's energies favour large dipoles more than r²SCAN's do, so it probably exaggerates differences between layers. The slab's free faces can set its gap. The melt's height is fixed by an assumed volume for each oxide, which the added thickness mostly repeats.", "note": "This is one small glass. Its step scatters from glass to glass by 0.6 to 1.2 V, depending on the layer, so only the mean of many is a prediction. A state's shares are as the DFT code divides it among the atoms, and another division would give other shares.", "zero_of_the_shifts": "The blank only adds HfO₂ to HfO₂, which should shift nothing, yet its vacuum step lies 0.26 ± 0.05 V from that of the stack with no layer, for an unknown cause. So the zero of these shifts is unsure by about that much, and those from the blank were mostly more negative than the measured ones.", "threshold_shift_of_all_cells_V": {"mean": -1.021, "standard_error": 0.069, "cells": 126, "mean_from_the_stack_with_no_layer": -0.76}, "r2SCAN": {"vacuum_step_hafnia_less_silica_eV": -1.586, "slab_gap_eV": 3.706, "highest_filled_state_shares": {"Si": 0.0, "O": 0.91, "Hf": 0.01, "Sr": 0.02, "Y": 0.05}, "lowest_empty_state_shares": {"Si": 0.0, "O": 0.38, "Hf": 0.62, "Sr": 0.0, "Y": 0.0}, "threshold_shift_V": 0.042, "largest_force_left_eV_per_angstrom": 0.086, "dopants": {"Sr": {"effective_coordination_number": 5.11, "oxygen_bond_angstrom": 2.515, "share_of_its_oxygens_on_Si": 0.55, "share_of_its_oxygens_on_Hf": 0.55}, "Y": {"effective_coordination_number": 5.4, "oxygen_bond_angstrom": 2.226, "share_of_its_oxygens_on_Si": 0.25, "share_of_its_oxygens_on_Hf": 0.75}}, "Si_O_Si_bridges": 41, "oxygens_on_one_Si": 14, "O_O_bonds": 0}, "structure_from_the_learned_potentials": {"cell_angstrom": [10.5, 10.5, 29.0], "elements": "Si O Si Si Si O O O O Si O O Si O O O O O Si O O Si O O Si Si O Si O Si O O O O Si O O Si O Si O O O Si Si O Si Si Si O Si O O O Si O O O O O O O O Si O O O O O Si O O Hf O Hf O O O O O O Hf O O O Hf Hf O Hf O O Hf Hf Hf O O Hf O Hf O O Hf Hf Hf O Hf O O O Hf O O Hf Hf Hf O O O O O O Hf O O Hf O O O O O O O O O O Hf O O Hf Hf O O O O Sr O Y Y O Sr O Sr Sr O O O Sr O O O Sr", "tags": "00001001110001000001110011011001110110111000011011000011100110111100100022121212221221212222211121112112212222112212212112211122222111111211111111111111111111111", "positions_angstrom": [[8.664, 9.329, 6.191], [10.185, 8.838, 6.13], [7.684, 6.596, 6.044], [7.259, 2.282, 8.47], [4.559, 9.174, 11.834], [2.057, 10.131, 6.112], [5.978, 1.662, 7.676], [2.887, 5.653, 11.266], [3.109, 10.192, 17.254], [2.797, 2.377, 9.067], [9.453, 3.037, 5.197], [3.985, 9.291, 7.587], [4.941, 5.082, 6.217], [1.233, 7.555, 10.611], [10.035, 4.465, 7.446], [1.264, 8.725, 8.175], [8.048, 9.364, 7.711], [1.68, 3.224, 8.243], [7.469, 8.053, 8.51], [3.727, 8.417, 15.14], [3.682, 7.252, 9.444], [8.766, 8.867, 11.042], [6.226, 5.941, 5.701], [8.746, 0.332, 5.58], [5.29, 4.358, 9.122], [4.208, 6.467, 10.782], [8.416, 2.32, 7.354], [8.62, 1.363, 11.054], [4.173, 3.206, 9.286], [5.539, 1.998, 6.13], [4.389, 0.881, 5.86], [0.541, 5.827, 12.418], [8.32, 10.335, 11.616], [7.685, 1.421, 9.731], [3.386, 0.126, 6.901], [2.246, 2.084, 10.56], [0.562, 5.061, 9.887], [2.026, 5.938, 6.064], [8.183, 2.431, 12.17], [2.888, 8.786, 16.483], [6.794, 3.75, 9.002], [6.88, 1.986, 5.207], [7.811, 8.13, 5.442], [4.512, 8.522, 8.888], [0.859, 4.606, 8.36], [10.168, 1.529, 10.606], [1.137, 1.044, 11.164], [1.22, 8.806, 6.554], [1.303, 5.964, 11.04], [5.325, 5.342, 10.409], [9.922, 4.499, 5.817], [8.8, 5.603, 5.422], [1.813, 5.718, 7.665], [5.887, 7.891, 8.369], [7.509, 5.015, 14.908], [1.081, 0.965, 12.758], [3.322, 7.468, 17.38], [4.932, 5.23, 7.82], [3.539, 5.602, 5.598], [9.836, 9.126, 9.862], [1.567, 10.164, 10.397], [0.9, 5.006, 5.301], [4.694, 9.508, 10.192], [0.91, 8.877, 9.721], [7.684, 8.026, 10.131], [7.098, 6.31, 14.037], [4.967, 3.49, 5.906], [1.839, 7.519, 5.811], [4.875, 7.507, 11.827], [8.409, 1.913, 5.783], [7.998, 6.759, 7.658], [3.024, 1.074, 8.145], [6.166, 5.216, 22.277], [7.278, 3.466, 21.987], [9.906, 0.26, 19.704], [9.999, 10.464, 21.789], [3.62, 3.139, 17.533], [7.608, 1.717, 23.801], [8.869, 8.688, 16.513], [4.799, 1.714, 23.753], [9.998, 3.459, 21.785], [3.502, 10.463, 23.376], [0.343, 6.87, 17.903], [2.03, 10.463, 21.984], [7.279, 10.468, 21.987], [0.014, 8.786, 17.385], [0.914, 1.713, 22.266], [3.492, 5.206, 19.432], [0.916, 8.713, 22.269], [2.357, 8.714, 23.799], [2.357, 1.716, 23.792], [8.754, 3.463, 23.374], [0.916, 5.212, 22.267], [7.046, 1.518, 18.647], [5.684, 0.117, 18.168], [8.06, 0.8, 14.723], [6.167, 8.718, 22.275], [0.464, 0.233, 17.985], [7.104, 5.386, 18.491], [5.991, 5.062, 20.11], [4.75, 10.466, 21.793], [9.898, 6.694, 19.622], [10.321, 3.448, 19.629], [8.753, 10.466, 23.376], [7.61, 5.214, 23.803], [2.06, 1.6, 17.537], [10.051, 1.714, 23.745], [4.8, 5.215, 23.752], [2.028, 6.963, 21.985], [6.163, 1.717, 22.276], [8.234, 10.347, 18.71], [8.045, 7.112, 18.998], [3.502, 6.962, 23.377], [3.5, 3.463, 23.376], [4.346, 10.33, 19.676], [9.997, 6.962, 21.785], [4.8, 8.713, 23.749], [3.19, 8.716, 19.797], [2.357, 5.213, 23.798], [4.1, 5.164, 15.659], [8.782, 2.098, 19.51], [8.756, 6.964, 23.377], [7.61, 8.72, 23.803], [0.752, 1.694, 20.23], [4.44, 3.42, 19.506], [0.714, 5.219, 20.19], [4.749, 6.964, 21.792], [10.052, 5.212, 23.742], [4.749, 3.464, 21.794], [2.029, 3.465, 21.981], [10.052, 8.709, 23.745], [6.56, 3.698, 14.575], [4.795, 1.919, 15.006], [5.778, 8.683, 20.105], [0.854, 3.203, 17.984], [4.974, 6.992, 16.038], [8.934, 4.795, 19.007], [7.278, 6.967, 21.992], [5.097, 3.505, 16.067], [4.313, 7.095, 19.676], [6.17, 3.313, 17.987], [5.584, 6.827, 18.065], [1.343, 8.742, 15.89], [10.392, 8.736, 19.709], [10.027, 2.205, 14.43], [6.879, 5.349, 16.43], [7.007, 8.75, 17.935], [6.575, 1.582, 13.607], [3.392, 1.618, 19.522], [2.092, 5.208, 17.331], [5.922, 1.788, 20.193], [1.196, 8.126, 13.241], [8.651, 5.487, 12.228], [3.08, 9.287, 12.429], [1.638, 1.714, 15.695], [9.017, 4.55, 14.629], [3.115, 0.485, 14.17], [6.211, 8.453, 15.993], [5.558, 10.109, 12.735], [9.199, 8.02, 12.325], [7.695, 8.865, 14.252]]}, "structure_after_r2SCAN": {"cell_angstrom": [10.5, 10.5, 29.0], "elements": "Si O Si Si Si O O O O Si O O Si O O O O O Si O O Si O O Si Si O Si O Si O O O O Si O O Si O Si O O O Si Si O Si Si Si O Si O O O Si O O O O O O O O Si O O O O O Si O O Hf O Hf O O O O O O Hf O O O Hf Hf O Hf O O Hf Hf Hf O O Hf O Hf O O Hf Hf Hf O Hf O O O Hf O O Hf Hf Hf O O O O O O Hf O O Hf O O O O O O O O O O Hf O O Hf Hf O O O O Sr O Y Y O Sr O Sr Sr O O O Sr O O O Sr", "tags": "00001001110001000001110011011001110110111000011011000011100110111100100022121212221221212222211121112112212222112212212112211122222111111211111111111111111111111", "positions_angstrom": [[8.664, 9.329, 6.191], [10.185, 8.838, 6.13], [7.684, 6.596, 6.044], [7.259, 2.282, 8.47], [4.449, 9.088, 11.794], [2.057, 10.131, 6.112], [5.978, 1.662, 7.676], [2.88, 5.589, 11.225], [2.525, 9.79, 17.329], [2.785, 2.368, 9.071], [9.453, 3.037, 5.197], [3.985, 9.291, 7.587], [4.941, 5.082, 6.217], [1.218, 7.495, 10.594], [10.035, 4.465, 7.446], [1.264, 8.725, 8.175], [8.048, 9.364, 7.711], [1.68, 3.224, 8.243], [7.469, 8.053, 8.51], [3.1, 8.208, 15.06], [3.684, 7.239, 9.434], [8.742, 8.788, 11.039], [6.226, 5.941, 5.701], [8.746, 0.332, 5.58], [5.283, 4.343, 9.113], [4.193, 6.422, 10.758], [8.416, 2.32, 7.354], [8.6, 1.289, 11.029], [4.165, 3.191, 9.299], [5.539, 1.998, 6.13], [4.389, 0.881, 5.86], [0.548, 5.764, 12.431], [8.29, 10.265, 11.579], [7.647, 1.395, 9.725], [3.386, 0.126, 6.901], [2.214, 2.051, 10.556], [0.54, 5.023, 9.893], [2.026, 5.938, 6.064], [8.174, 2.312, 12.191], [2.252, 8.479, 16.42], [6.794, 3.746, 8.999], [6.88, 1.986, 5.207], [7.811, 8.13, 5.442], [4.512, 8.522, 8.888], [0.859, 4.606, 8.36], [10.13, 1.48, 10.53], [1.089, 0.994, 11.114], [1.22, 8.806, 6.554], [1.298, 5.915, 11.045], [5.326, 5.316, 10.402], [9.922, 4.499, 5.817], [8.8, 5.603, 5.422], [1.813, 5.718, 7.665], [5.887, 7.891, 8.369], [7.151, 4.726, 14.711], [0.966, 0.843, 12.694], [2.664, 7.103, 17.227], [4.932, 5.23, 7.82], [3.539, 5.602, 5.598], [9.827, 9.046, 9.877], [1.556, 10.135, 10.345], [0.9, 5.006, 5.301], [4.652, 9.498, 10.19], [0.903, 8.826, 9.718], [7.649, 7.996, 10.121], [7.064, 6.018, 13.772], [4.967, 3.49, 5.906], [1.839, 7.519, 5.811], [4.849, 7.454, 11.817], [8.409, 1.913, 5.783], [7.998, 6.759, 7.658], [3.024, 1.074, 8.145], [5.521, 4.818, 22.001], [6.633, 3.068, 21.71], [9.269, -0.102, 19.439], [9.354, 10.066, 21.513], [3.116, 2.841, 17.298], [6.964, 1.319, 23.524], [8.245, 8.275, 16.287], [4.155, 1.315, 23.476], [9.353, 3.061, 21.508], [2.857, 10.065, 23.099], [-0.261, 6.502, 17.643], [1.385, 10.064, 21.707], [6.635, 10.07, 21.711], [-0.642, 8.43, 17.191], [0.27, 1.315, 21.99], [2.872, 4.828, 19.204], [0.271, 8.315, 21.992], [1.713, 8.316, 23.522], [1.712, 1.318, 23.516], [8.109, 3.065, 23.097], [0.271, 4.814, 21.991], [6.436, 1.125, 18.326], [5.088, -0.28, 17.866], [7.762, 0.553, 14.693], [5.522, 8.319, 21.999], [-0.158, -0.107, 17.737], [6.507, 5.035, 18.232], [5.384, 4.666, 19.841], [4.105, 10.068, 21.516], [9.285, 6.308, 19.348], [9.672, 3.073, 19.357], [8.108, 10.068, 23.099], [6.966, 4.816, 23.526], [1.487, 1.262, 17.471], [9.407, 1.316, 23.469], [4.156, 4.817, 23.475], [1.384, 6.565, 21.708], [5.519, 1.318, 22.0], [7.633, 9.955, 18.416], [7.425, 6.751, 18.769], [2.858, 6.564, 23.1], [2.855, 3.065, 23.099], [3.717, 9.93, 19.367], [9.352, 6.564, 21.509], [4.155, 8.315, 23.472], [2.547, 8.323, 19.649], [1.712, 4.815, 23.521], [3.544, 4.861, 15.369], [8.151, 1.712, 19.236], [8.111, 6.566, 23.1], [6.965, 8.322, 23.526], [0.138, 1.323, 19.941], [3.876, 3.075, 19.238], [0.084, 4.82, 19.922], [4.104, 6.566, 21.516], [9.407, 4.813, 23.466], [4.104, 3.066, 21.517], [1.384, 3.067, 21.704], [9.407, 8.311, 23.468], [6.1, 3.527, 14.266], [4.613, 1.602, 14.926], [5.132, 8.304, 19.808], [0.232, 2.848, 17.713], [4.296, 6.671, 15.862], [8.328, 4.436, 18.717], [6.633, 6.569, 21.716], [4.68, 3.279, 15.832], [3.661, 6.722, 19.436], [5.664, 2.986, 17.725], [4.956, 6.451, 17.817], [0.748, 8.489, 15.773], [9.767, 8.36, 19.443], [9.75, 1.89, 14.398], [6.324, 5.04, 16.164], [6.396, 8.36, 17.648], [6.395, 1.4, 13.486], [2.803, 1.269, 19.284], [1.485, 4.822, 17.068], [5.333, 1.381, 19.895], [1.002, 8.082, 13.207], [8.697, 5.228, 12.219], [2.962, 9.15, 12.348], [1.332, 1.317, 15.594], [8.646, 4.134, 14.692], [2.919, 0.246, 14.138], [5.654, 7.984, 15.668], [5.438, 9.979, 12.722], [9.124, 7.917, 12.315], [7.272, 8.541, 14.046]]}, "run_times": ["melt and quench of 2 cells with the learned potential PET-MAD, 64 runs (161 atoms): 2,506 to 7,075 s each on 4 vCPUs (AMD EPYC, Intel Xeon).", "r²SCAN relaxation, 128 runs (161 atoms): 135 to 1,122 s each on 16 vCPUs (AMD EPYC, Intel Xeon).", "HSE06 single point, 4 runs (161 atoms): 545 to 1,214 s each on 16 vCPUs (AMD EPYC, Intel Xeon)."]}